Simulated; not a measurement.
{"formula": "C2H5O2N", "space_group": "P2_1", "property": "Bader charges", "method": {"name": "r²SCAN+rVV10, with Bader's analysis of the density", "program": "our DFT code", "known_error": "In our tests on over 100 crystals, our DFT code's and VASP's mean charges of an element differed by 0.01 e in the median, and by about 0.3 e at most, in perchlorates, where our DFT code's match a calculation with all the electrons."}, "notes": ["Sites are numbered by element in the order of the structure's list, and are given only where an element's atoms differ by 0.05 e or more.", "A Bader charge is not an oxidation state: in a salt it's usually smaller, and in an alloy it also counts how the atoms share the space.", "Our own script averages the atoms' charges, and gives any maximum of the density on a bond between two like atoms of a non-metal or metalloid to those atoms.", "The remaining notes are on the crystal's structure and ground state.", "In a crystal of molecules, the gap in r²SCAN+rVV10 was typically 35 to 45% narrower than by G₀W₀ in our tests."], "structure": {"cell": {"a": 5.021, "b": 6.016, "c": 5.384, "beta": 113.94}, "sites": [["C", "2a", 0.1182, 0, 0.2678], ["C", "2a", 0.1442, 0.9826, 0.5589], ["H", "2a", 0.0888, 0.4328, 0.8752], ["H", "2a", 0.128, 0.1765, 0.2236], ["H", "2a", 0.3481, 0.7168, 0.2591], ["H", "2a", 0.3559, 0.912, 0.0372], ["H", "2a", 0.4388, 0.44, 0.6267], ["O", "2a", 0.0824, 0.5155, 0.4015], ["O", "2a", 0.3937, 0.9457, 0.7419], ["N", "2a", 0.3594, 0.8849, 0.232]], "relaxed_in": "r²SCAN+rVV10", "starting_structure": "a measured one from the Crystallography Open Database"}, "values": {"mean_charges_e": {"C": 1.02, "H": 0.34, "O": -1.29, "N": -1.18}, "charges_of_unlike_sites_e": {"C1": 0.28, "C2": 1.76, "H1": 0.08, "H2": 0.1, "H3": 0.49, "H4": 0.53, "H5": 0.52}, "mean_basin_volumes_Å3": {"C": 6.1, "H": 3.6, "O": 15.8, "N": 12.6}}, "ground_state": {"method": "r²SCAN+rVV10", "program": "our DFT code", "energy_above_hull_meV_per_atom": 91, "magnetic_order": "none"}, "notes_on_the_results": {"notes": ["The remaining notes are on the crystal's structure and ground state.", "Its volume ends 6% smaller than in the measured structure from which it began. The calculation leaves out thermal and zero-point expansion."]}, "run_times": {"this_property": ["Our DFT code, r²SCAN+rVV10 single point with Bader charges (20 atoms, 252 k-points): 11 s on 16 vCPUs (AMD EPYC)."]}}